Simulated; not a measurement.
{"formula": "Ag2VCl6", "space_group": "P2_1/c", "property": "magnetic ground state among collinear orders", "method": {"name": "r²SCAN+U+rVV10 (U = 1 eV on V)", "program": "dft", "known_error": "On oxides and halides with a U in our tests, it told rightly whether a magnet has a net moment or is an antiferromagnet in 158 of 184, missed measured ordered moments by 0.3 μB on average, and gave an order to 10 of 11 that really have none. Its competing phases and elements may have used any of our builds. Put on one zero, their energies agreed within 0.13 meV per atom in nine of ten, but about one magnetic run in fifty ended in another state."}, "notes": ["The moments are spins alone, and a site's is that within a sphere whose radius is about 0.4 of its atom's shortest bond.", "A label such as Cl1 counts that element's sites, in the structure's order.", "In our tests on five chlorides and bromides, the gap in r²SCAN with a U was up to 1.5 eV too narrow.", "A U can give moments to a compound with one d electron that really has none, as it does the metal SrVO₃, and VO₂, whose ions really pair."], "caution": "Some of these results are doubtful; see the notes after them.", "structure": {"cell": {"a": 6.294, "b": 6.56, "c": 11.347, "beta": 124.69}, "sites": [["Ag", "4e", 0.2173, 0.0773, 0.747], ["V", "2a", 0, 0, 0], ["Cl", "4e", 0.1141, 0.203, 0.4423], ["Cl", "4e", 0.2388, 0.6852, 0.4371], ["Cl", "4e", 0.3617, 0.0325, 0.2362]], "relaxed_in": "r²SCAN+U+rVV10 (U = 1 eV on V)", "starting_structure": "a calculated one from the Alexandria database"}, "values": {"magnetic_order": "ferromagnetic", "kind_of_order_is_decided_in_this_method": true, "net_moment_μB_per_formula_unit": 1.0, "magnetisation_T": 0.061, "site_moments_μB": {"Ag": -0.03, "V": 1.1, "Cl1": -0.04}, "list_of_orders": [{"order": "parallel spins", "energy_meV_per_magnetic_atom": 0}, {"order": "spins opposed in none of the V–V pairs at 6.29 Å, half at 6.47 Å and 1/3 at 6.56 Å", "energy_meV_per_magnetic_atom": 2.5}, {"order": "spins opposed in none of the V–V pairs at 6.29 Å, half at 6.47 Å and 2/3 at 6.56 Å", "energy_meV_per_magnetic_atom": 3.7}, {"order": "spins opposed in half of the V–V pairs at 6.29 Å, 1/4 at 6.47 Å and 2/3 at 6.56 Å", "energy_meV_per_magnetic_atom": 3.9}, {"order": "spins opposed in all of the V–V pairs at 6.29 Å, none at 6.47 Å and 2/3 at 6.56 Å", "energy_meV_per_magnetic_atom": 3.9}]}, "ground_state": {"method": "r²SCAN+U+rVV10", "program": "dft", "energy_above_hull_meV_per_atom": 22}, "notes_on_the_results": {"notes": ["By their coarse meshes of k-points, the list's energies can be several meV off.", "The crystal's relaxation moved far from the starting structure.", "This is the lowest state found from 15 collinear starts. The list's distances and energies, per V, are from rougher runs with fewer k-points, on the structure relaxed from parallel spins. With the full k-points, and relaxed only where that promised a gain, the best other state of short period (spins opposed in all of the pairs at 6.29 Å, none at 6.47 Å and 2/3 at 6.56 Å) lies 3.9 meV per V higher. An order that turns over less often, as with two layers up and two down, or unevenly, as with one spin in four, lies closer to parallel spins, at +2.5 meV per V with the full k-points, but isn't counted as the best other state. At least one more order whose period is longer than the shortest in its direction lies closer too, and isn't counted either. The list leaves out further states, from +4.0 up.", "The electrons with a U may settle in several states, and this is the lowest that a search found in this cell."]}}